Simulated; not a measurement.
{"formula": "ZnCr2S4", "space_group": "Fd-3m", "property": "relaxed structure and ground state", "method": {"name": "PBE0", "program": "dft", "in_general": "The crystal is relaxed with density functional theory in a plane-wave PAW code, using PBE0, a hybrid functional with a quarter of exact exchange, with spin. DFT starts from a learned potential's guess (PET-MAD or PET-OMat) where that lies near the starting structure, and from the starting structure too where the guess goes far. A few collinear magnetic orders are tried wherever a moment survives, and the relaxation keeps the starting symmetry unless such an order lowers it. All this is at 0 K, for perfectly ordered crystals, without zero-point energy, spin–orbit coupling, a Hubbard U or long-range dispersion forces. Here r²SCAN relaxes each crystal first and searches its magnetic orders. PBE0 then relaxes it again on a coarser k-mesh, and its energy is corrected to the usual mesh by the change that r²SCAN shows between the two. In HSE06, where we tested it, that leaves an error of about 2 meV per atom in an insulator, and up to 20 in a metal. Where both functionals give a crystal no moments and a gap of over 0.15 eV, and r²SCAN shows that the coarser mesh displaces its structure, that is corrected in the same way."}, "caution": "Some of these results are doubtful; see the notes after them.", "structure": {"origin_choice": 2, "cell": {"a": 10.009}, "sites": [["Zn", "8a", 0.125, 0.125, 0.125], ["Cr", "16d", 0.5, 0.5, 0.5], ["S", "32e", 0.2601, 0.2601, 0.2601]], "relaxed_in": "PBE0", "starting_structure": "a measured one from the Crystallography Open Database", "before_relaxation": {"space_group": "Fd-3m", "origin_choice": 2, "cell": {"a": 9.974}, "sites": [["Zn", "8a", 0.125, 0.125, 0.125], ["Cr", "16d", 0.5, 0.5, 0.5], ["S", "32e", 0.2596, 0.2596, 0.2596]]}}, "values": {"volume_Å3_per_atom": 17.91, "density_g_per_cm3": 3.94, "formation_energy_eV_per_atom": -1.078, "band_gap_eV": 2.37, "least_direct_gap_eV": 2.49, "magnetic_order": "ferromagnetic", "net_spin_moment_μB_per_formula_unit": 6.0, "largest_atomic_spin_moment_μB": 2.83}, "measured": ["Measured at an unlisted temperature: a = 9.974 Å (Wittlinger et al., Physics and Chemistry of Minerals, 1997; COD 9006521). The relaxed volume is 1.1% larger. In the measured cell, the relaxed fractional coordinates put every atom within 0.01 Å of its measured place."], "notes_on_the_results": {"notes": ["Relaxed ZnCr₂S₄: space group Fd-3m, 14 atoms in the primitive cell, 17.91 Å³ per atom, 3.94 g/cm³", "Neighbours: Zn has 4 S at 2.34 Å [ZnS₄ tetrahedron]. Cr has 6 S at 2.41 Å [CrS₆ octahedron, angles 85 to 95°]. S has 1 Zn at 2.34 Å and 3 Cr at 2.41 Å. The shortest Cr–Cr distance is 3.54 Å.", "Formation energy: −1.078 eV per atom, from hcp Zn (space group P6_3/mmc), antiferromagnetic bcc Cr (space group Im-3m) and orthorhombic S₈ (space group Fddd).", "Magnetism: ferromagnetic, with a net moment of 6.00 μB per formula unit (μ₀M = 0.558 T). The moments within atomic spheres, whose radii are about 0.4 of each atom's shortest bond and so grow with it, are Cr 2.83, S −0.08 μB. r²SCAN searched the magnetic orders from seven collinear starts, and its best with opposed spins was then relaxed in PBE0 too. In PBE0 that lies 7.3 meV per Cr above parallel spins. In r²SCAN itself, the best order with opposed spins lies 1.5 meV per Cr above parallel spins.", "r²SCAN had relaxed the crystal to 17.88 Å³ per atom.", "In our tests HSE06 gave gaps of over 1 eV to several magnetic chalcogenides of V to Ni that may really be metals. So this one's gap may be false too, and its energy and structure are less sure than usual.", "Band gap (PBE0): 2.37 eV, from the top of the valence bands at Γ in the majority spin to the bottom of the conduction bands at Γ in the other. The least direct gap within one spin is 2.49 eV, at Γ. On this structure r²SCAN's gap is 0.93 eV, from a point near k = (0.44, 0.44, 0) to Γ, and its least direct gap within one spin is 1.07 eV. Here k is in the reciprocal axes of the conventional cell."], "on_the_method": {"caveats": ["In our tests HSE06 gave gaps of over 1 eV to several magnetic chalcogenides of V to Ni that may really be metals. So this one's gap may be false too, and its energy and structure are less sure than usual."]}}, "run_times": {"this_calculation": ["r²SCAN single point, 12 runs: from 6 s (14 atoms, 4×4×4 k-mesh, light settings) to 27 s (28 atoms, 32 k-points, spin-polarised, light settings) on 4 vCPUs (Intel Xeon), summing to 2.9 min.", "r²SCAN single point, 2 runs (28 atoms, spin-polarised): 20 s (108 k-points) and 37 s (72 k-points) on 16 vCPUs.", "r²SCAN relaxation (14 atoms, 4×4×4 k-mesh, spin-polarised, 5 steps): 16 s on 4 vCPUs (Intel Xeon).", "r²SCAN relaxation (28 atoms, 36 k-points, spin-polarised, 4 steps): 10 s on 16 vCPUs (AMD EPYC).", "PBE0 single point, 2 runs (14 atoms, spin-polarised): 11 s (3×3×3 k-mesh) and 81 s (4×4×4 k-mesh) on 16 vCPUs.", "PBE0 single point (28 atoms, 32 k-points, spin-polarised): 1.9 min on 32 vCPUs (Intel Xeon).", "PBEsol+U single point, 2 runs (spin-polarised): 7 s (14 atoms, 2×2×2 k-mesh) and 11 s (28 atoms, 4 k-points) on 4 vCPUs (Intel Xeon).", "PBE0 single point (14 atoms, 4×4×4 k-mesh, spin-polarised): 89 s on 16 vCPUs (Intel Xeon).", "PBE0 single point (28 atoms, 32 k-points, spin-polarised): 5.4 min on 32 vCPUs (AMD EPYC).", "PBE0 relaxation (14 atoms, 4×4×4 k-mesh, spin-polarised, 4 steps): 2.3 min on 16 vCPUs (Intel Xeon).", "PBE0 relaxation (28 atoms, 32 k-points, spin-polarised, 4 steps): 2.0 min on 32 vCPUs (AMD EPYC).", "r²SCAN single point with band energies (14 atoms, 6×6×6 k-mesh, bands at 33 k-points, spin-polarised): 9 s on 16 vCPUs (AMD EPYC).", "r²SCAN single point with band energies (14 atoms, 6×6×6 k-mesh, bands at 11 k-points, spin-polarised): 19 s on 4 vCPUs (Intel Xeon).", "PBE0 single point with band energies (14 atoms, 3×3×3 k-mesh, bands at 1 k-point, spin-polarised): 28 s on 16 vCPUs (Intel Xeon).", "Together these used 7.1 vCPU-hours."]}}